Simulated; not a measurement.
{"formula": "Lu(ClO4)3·3H2O", "space_group": "P-1", "property": "electric field gradients and quadrupole couplings", "method": {"name": "r²SCAN+rVV10", "program": "dft", "known_error": "In our tests on 74 crystals, 83 quadrupole couplings of various elements lay typically 10% from the measured ones, and within 25% four times in five, though small ones can be far off."}, "notes": ["The gradients are for atoms at rest. Vzz is the tensor's principal value of largest size. A coupling is the size of eQVzz/h, for the isotope's tabulated quadrupole moment Q (Stone, IAEA, INDC(NDS)-0833, 2021). A site's number counts its element's sites in the structure's order.", "Spin–orbit coupling is left out, which can move the gradients at and beside Lu. In our tests it moved some heavy elements' by next to nothing, and Bi's in Bi₂Se₃ by over half.", "Our tests had no ²H. Where water or a CH₃, NH₃ or NH₄ group turns, a measured coupling is an average, and can be far smaller.", "The remaining notes are on the crystal's structure and ground state.", "The gap in r²SCAN+rVV10 is typically 20 to 30% too narrow, by our tests."], "caution": "Some of these results are doubtful; see the notes after them.", "structure": {"cell": {"a": 7.348, "b": 8.25, "c": 10.312, "alpha": 80.01, "beta": 79.74, "gamma": 64.03}, "sites": [["Lu", "2i", 0.2025, 0.4955, 0.2443], ["H", "2i", 0.0575, 0.7767, 0.0199], ["H", "2i", 0.1319, 0.2401, 0.8935], ["H", "2i", 0.1179, 0.6918, 0.4787], ["H", "2i", 0.2358, 0.768, 0.3624], ["H", "2i", 0.3897, 0.7901, 0.8036], ["H", "2i", 0.4241, 0.7672, 0.6517], ["Cl", "2i", 0.0467, 0.1451, 0.2589], ["Cl", "2i", 0.277, 0.2742, 0.5724], ["Cl", "2i", 0.4947, 0.2779, 0.9461], ["O", "2i", 0.0142, 0.7213, 0.1034], ["O", "2i", 0.0287, 0.9069, 0.8389], ["O", "2i", 0.0933, 0.3, 0.1946], ["O", "2i", 0.1082, 0.7976, 0.6304], ["O", "2i", 0.1482, 0.404, 0.6679], ["O", "2i", 0.1733, 0.3315, 0.4512], ["O", "2i", 0.1828, 0.6761, 0.3882], ["O", "2i", 0.2312, 0.0016, 0.301], ["O", "2i", 0.2952, 0.0973, 0.6236], ["O", "2i", 0.3464, 0.4259, 0.0212], ["O", "2i", 0.3408, 0.8387, 0.9775], ["O", "2i", 0.3973, 0.1791, 0.9093], ["O", "2i", 0.4255, 0.6407, 0.1738], ["O", "2i", 0.4685, 0.2863, 0.5417], ["O", "2i", 0.488, 0.7259, 0.7329]], "relaxed_in": "r²SCAN+rVV10", "starting_structure": "a calculated one from the Materials Project"}, "values": {"sites": {"Lu": {"Vzz_1e21_V_per_m2": 12.8, "asymmetry": 0.86, "isotope": "175Lu", "quadrupole_coupling_size_MHz": 1079, "highest_NQR_line_MHz": 213}, "H1": {"Vzz_1e21_V_per_m2": 3.86, "asymmetry": 0.13, "isotope": "2H", "quadrupole_coupling_size_MHz": 0.267, "highest_NQR_line_MHz": 0.208}, "H2": {"Vzz_1e21_V_per_m2": 3.74, "asymmetry": 0.14, "isotope": "2H", "quadrupole_coupling_size_MHz": 0.258, "highest_NQR_line_MHz": 0.203}, "H3": {"Vzz_1e21_V_per_m2": 3.77, "asymmetry": 0.12, "isotope": "2H", "quadrupole_coupling_size_MHz": 0.261, "highest_NQR_line_MHz": 0.204}, "H4": {"Vzz_1e21_V_per_m2": 3.71, "asymmetry": 0.14, "isotope": "2H", "quadrupole_coupling_size_MHz": 0.257, "highest_NQR_line_MHz": 0.202}, "H5": {"Vzz_1e21_V_per_m2": 3.79, "asymmetry": 0.14, "isotope": "2H", "quadrupole_coupling_size_MHz": 0.262, "highest_NQR_line_MHz": 0.205}, "H6": {"Vzz_1e21_V_per_m2": 3.97, "asymmetry": 0.13, "isotope": "2H", "quadrupole_coupling_size_MHz": 0.274, "highest_NQR_line_MHz": 0.215}, "Cl1": {"Vzz_1e21_V_per_m2": 2.84, "asymmetry": 0.11, "Vzz_axis": "towards a neighbouring O", "isotope": "35Cl", "quadrupole_coupling_size_MHz": 5.6, "highest_NQR_line_MHz": 2.81}, "Cl2": {"Vzz_1e21_V_per_m2": 2.72, "asymmetry": 0.89, "Vzz_axis": "at 90° to its shortest bond (to O)", "isotope": "35Cl", "quadrupole_coupling_size_MHz": 5.37, "highest_NQR_line_MHz": 3.02}, "Cl3": {"Vzz_1e21_V_per_m2": -2.15, "asymmetry": 0.48, "Vzz_axis": "at 25° to its shortest bond (to O)", "isotope": "35Cl", "quadrupole_coupling_size_MHz": 4.25, "highest_NQR_line_MHz": 2.21}, "O1": {"Vzz_1e21_V_per_m2": -15.1, "asymmetry": 0.63, "isotope": "17O", "quadrupole_coupling_size_MHz": 9.33, "highest_NQR_line_MHz": 2.62}, "O2": {"Vzz_1e21_V_per_m2": 19.4, "asymmetry": 0.06, "isotope": "17O", "quadrupole_coupling_size_MHz": 12.0, "highest_NQR_line_MHz": 3.6}, "O3": {"Vzz_1e21_V_per_m2": 20.3, "asymmetry": 0.07, "isotope": "17O", "quadrupole_coupling_size_MHz": 12.6, "highest_NQR_line_MHz": 3.77}, "O4": {"Vzz_1e21_V_per_m2": 19.4, "asymmetry": 0.07, "isotope": "17O", "quadrupole_coupling_size_MHz": 12.0, "highest_NQR_line_MHz": 3.61}, "O5": {"Vzz_1e21_V_per_m2": 20.2, "asymmetry": 0.09, "isotope": "17O", "quadrupole_coupling_size_MHz": 12.5, "highest_NQR_line_MHz": 3.74}, "O6": {"Vzz_1e21_V_per_m2": 20.4, "asymmetry": 0.08, "isotope": "17O", "quadrupole_coupling_size_MHz": 12.6, "highest_NQR_line_MHz": 3.78}, "O7": {"Vzz_1e21_V_per_m2": -14.7, "asymmetry": 0.62, "isotope": "17O", "quadrupole_coupling_size_MHz": 9.07, "highest_NQR_line_MHz": 2.55}, "O8": {"Vzz_1e21_V_per_m2": 19.2, "asymmetry": 0.08, "isotope": "17O", "quadrupole_coupling_size_MHz": 11.9, "highest_NQR_line_MHz": 3.56}, "O9": {"Vzz_1e21_V_per_m2": 18.7, "asymmetry": 0.03, "isotope": "17O", "quadrupole_coupling_size_MHz": 11.6, "highest_NQR_line_MHz": 3.48}, "O10": {"Vzz_1e21_V_per_m2": 20.2, "asymmetry": 0.09, "isotope": "17O", "quadrupole_coupling_size_MHz": 12.5, "highest_NQR_line_MHz": 3.74}, "O11": {"Vzz_1e21_V_per_m2": 19.3, "asymmetry": 0.04, "isotope": "17O", "quadrupole_coupling_size_MHz": 11.9, "highest_NQR_line_MHz": 3.58}, "O12": {"Vzz_1e21_V_per_m2": 19.2, "asymmetry": 0.02, "isotope": "17O", "quadrupole_coupling_size_MHz": 11.9, "highest_NQR_line_MHz": 3.57}, "O13": {"Vzz_1e21_V_per_m2": 20.0, "asymmetry": 0.05, "isotope": "17O", "quadrupole_coupling_size_MHz": 12.4, "highest_NQR_line_MHz": 3.72}, "O14": {"Vzz_1e21_V_per_m2": 19.1, "asymmetry": 0.07, "isotope": "17O", "quadrupole_coupling_size_MHz": 11.8, "highest_NQR_line_MHz": 3.55}, "O15": {"Vzz_1e21_V_per_m2": -15.4, "asymmetry": 0.62, "isotope": "17O", "quadrupole_coupling_size_MHz": 9.56, "highest_NQR_line_MHz": 2.69}}}, "ground_state": {"method": "r²SCAN+rVV10", "program": "dft", "energy_above_hull_meV_per_atom": 58, "magnetic_order": "none"}, "notes_on_the_results": {"notes": ["By Löwdin's projections, Cl1's p orbital along the axis of Vzz holds 1.01 electrons, and the two across it 1.00 each on average; Cl2's p orbital along the axis of Vzz holds 1.01 electrons, and the two across it 1.00 each on average; Cl3's p orbital along the axis of Vzz holds 0.99 electrons, and the two across it 1.00 each on average. These counts move charge from anions to cations, so they compare only between sites with like neighbours, and to about 0.03 electron. In our tests an imbalance of under 0.2 electron followed the gradient poorly.", "Where the asymmetry is near 1, Vzz's sign and axis say little."]}, "run_times": {"this_property": ["r²SCAN+rVV10 single point with electric field gradients (50 atoms, 75 k-points): 33 s on 16 vCPUs (AMD EPYC).", "r²SCAN+rVV10 single point (50 atoms, 75 k-points): 50 s on 16 vCPUs (AMD EPYC).", "Together these used 22 vCPU-minutes."]}}